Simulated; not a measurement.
{"formula": "C7H14O6P2", "space_group": "C2/c", "property": "orbital make-up of the electronic states", "method": {"name": "r²SCAN+rVV10, with Löwdin's projections of the states", "program": "our DFT code", "known_error": "In our tests on 61 crystals, our DFT code and VASP agreed within 0.05 eV on a centre and 1 point on a share nine times in ten, but another choice of orbitals often changes a share by 10 to 60% of itself, and typically moves a centre by 0.1 eV, or by 0.3 for an early metal's d and 0.7 for a metal's p."}, "notes": ["Our DFT code projects the states on free atoms' orbitals, made orthogonal by Löwdin's method, and our own script averages over energy, so counts and shares are approximate.", "A shell's centre is the mean energy of the middle 80% of its filled states, over all its element's atoms, and its marks are the means around their 10% and 90% points. Its count includes its share of the bonds, so a formally empty shell has one too.", "Energies are from the valence-band top, and states are counted down to −12 eV. A shell may have gaps between its marks, so its centre is a mean and needn't be a level. Weight in a distant band can pull a mark far out, and the centre too.", "The shares of the highest filled and the lowest empty state are means over any states that are degenerate with them. Those within 0.3 eV can differ, since a flatter band nearby can outweigh that state.", "The remaining notes are on the crystal's structure and ground state.", "In a crystal of molecules, the gap in r²SCAN+rVV10 was typically 35 to 45% narrower than by G₀W₀ in our tests."], "caution": "Some of these results are doubtful; see the notes after them.", "structure": {"cell": {"a": 15.922, "b": 5.515, "c": 11.987, "beta": 95.11}, "sites": [["C", "4e", 0, 0.1615, 0.25], ["C", "8f", 0.0271, 0.3165, 0.3528], ["C", "8f", 0.0731, -0.0017, 0.2233], ["C", "8f", 0.205, 0.4568, 0.6042], ["H", "8f", 0.0497, 0.1991, 0.4228], ["H", "8f", 0.0531, 0.123, 0.6539], ["H", "8f", 0.0762, 0.4463, 0.3367], ["H", "8f", 0.0964, 0.1073, 0.7965], ["H", "8f", 0.186, 0.3064, 0.5482], ["H", "8f", 0.2128, 0.3905, 0.6901], ["H", "8f", 0.2355, 0.0317, 0.9191], ["P", "8f", 0.1256, 0.3181, 0.0884], ["O", "8f", 0.0431, 0.4607, 0.1163], ["O", "8f", 0.1172, 0.1869, 0.9804], ["O", "8f", 0.1442, 0.1436, 0.194]], "relaxed_in": "r²SCAN+rVV10", "starting_structure": "a measured one from the Crystallography Open Database"}, "values": {"filled_shells": {"C 2p": {"electrons_per_atom": 3.0, "centre_eV": -4.2, "lower_mark_eV": -7.8, "upper_mark_eV": -1.2}, "H 1s": {"electrons_per_atom": 0.7, "centre_eV": -4.62, "lower_mark_eV": -10.2, "upper_mark_eV": -1.3}, "P 3p": {"electrons_per_atom": 1.3, "centre_eV": -4.72, "lower_mark_eV": -9.3, "upper_mark_eV": -1.9}, "O 2p": {"electrons_per_atom": 4.8, "centre_eV": -2.71, "lower_mark_eV": -7.4, "upper_mark_eV": -0.3}}, "shares_within_0.3_eV_of_the_valence_band_top_percent": {"O 2p": 81, "C 2p": 12, "H 1s": 5, "P 3p": 1, "the rest": 2}, "shares_within_0.3_eV_of_the_conduction_band_bottom_percent": {"H 1s": 32, "C 2p": 14, "P 3p": 5, "O 2p": 4, "the rest": 44}, "shares_of_the_highest_filled_state_percent": {"O 2p": 80, "C 2p": 13, "H 1s": 5, "P 3p": 1, "the rest": 2}, "shares_of_the_lowest_empty_state_percent": {"H 1s": 36, "C 2p": 14, "P 3p": 5, "O 2p": 3, "the rest": 43}}, "ground_state": {"method": "r²SCAN+rVV10", "program": "our DFT code", "energy_above_hull_meV_per_atom": 144, "magnetic_order": "none"}, "notes_on_the_results": {"notes": ["What a shell has below the lowest energy that is counted, as in the 2s bands of N, O and F, is left out, so its count can be short. That limit may run through a band here, so the marks and centres of H 1s may depend on it.", "The rest of the states lies in shells that aren't named, such as most elements' outer s, or in no orbital, as between the atoms. At the conduction-band bottom it is so large that the named shells are a poor description."]}, "run_times": {"this_property": ["Our DFT code, r²SCAN+rVV10 single point with density of states (58 atoms, 75 k-points, 605-point k-mesh for the density of states): 2.5 min on 16 vCPUs (Intel Xeon)."]}}